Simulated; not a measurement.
{"formula": "C14H17N5O", "space_group": "P-1", "property": "relaxed structure and formation energy", "method": {"name": "r²SCAN+rVV10", "program": "dft", "known_error": "On molecular and organic crystals with hydrogen in our tests, none with a Hubbard U, it put 14 formation energies 0.1 eV per atom below their measured enthalpies, and made volumes 5% too small, on average. Its competing phases and elements may have used any of our builds. Put on one zero, their energies agreed within 0.13 meV per atom in nine of ten, but about one magnetic run in fifty ended in another state."}, "notes": ["The hull is built from a list of measured and predicted phases of these elements, in the same method. Most of those were relaxed by a learned potential and then loosely by DFT, which in a few left the potential's cell as it was.", "The formation energy leaves out zero-point energy, which matters with so much hydrogen.", "The cohesive energy is relative to free atoms, and not to free molecules.", "An organic compound can lie far above the hull and still keep, since its bonds change only over high barriers.", "The groups are judged by their atoms' distances, and leave out bonds to metals.", "A label such as C1 counts that element's sites, in the structure's order.", "The formation energy is relative to graphite, H₂ molecules, O₂ molecules and N₂ molecules.", "Our list of phases has no other structure of this formula, so none was compared.", "In a crystal of molecules, the gap in r²SCAN+rVV10 was typically 35 to 45% narrower than by G₀W₀ in our tests."], "structure": {"cell": {"a": 5.201, "b": 7.623, "c": 16.221, "alpha": 89.79, "beta": 88.16, "gamma": 87.8}, "sites": [["C", "2i", 0.0191, 0.2471, 0.3522], ["C", "2i", 0.02, 0.7361, 0.4936], ["C", "2i", 0.1015, 0.213, 0.6694], ["C", "2i", 0.116, 0.6772, 0.3477], ["C", "2i", 0.1272, 0.7, 0.7982], ["C", "2i", 0.1433, 0.2656, 0.1652], ["C", "2i", 0.1408, 0.2619, 0.0713], ["C", "2i", 0.1462, 0.6925, 0.7068], ["C", "2i", 0.1728, 0.6536, 0.4284], ["C", "2i", 0.1946, 0.1594, 0.5202], ["C", "2i", 0.2549, 0.1338, 0.6037], ["C", "2i", 0.3356, 0.7572, 0.106], ["C", "2i", 0.3982, 0.2471, 0.9358], ["C", "2i", 0.4069, 0.2496, 0.0295], ["H", "2i", 0.0274, 0.1519, 0.0515], ["H", "2i", 0.0377, 0.3807, 0.0493], ["H", "2i", 0.2072, 0.1829, 0.3483], ["H", "2i", 0.2337, 0.6138, 0.2994], ["H", "2i", 0.2076, 0.5752, 0.8217], ["H", "2i", 0.2243, 0.1405, 0.1882], ["H", "2i", 0.2539, 0.8011, 0.8195], ["H", "2i", 0.2698, 0.3676, 0.1856], ["H", "2i", 0.2216, 0.8737, 0.0878], ["H", "2i", 0.2283, 0.6428, 0.089], ["H", "2i", 0.309, 0.0978, 0.4707], ["H", "2i", 0.2861, 0.3628, 0.915], ["H", "2i", 0.2912, 0.1344, 0.916], ["H", "2i", 0.3372, 0.5708, 0.4447], ["H", "2i", 0.3466, 0.7592, 0.173], ["H", "2i", 0.5121, 0.1313, 0.0509], ["H", "2i", 0.5181, 0.3611, 0.0488], ["O", "2i", 0.4088, 0.059, 0.7193], ["N", "2i", 0.1008, 0.7078, 0.5747], ["N", "2i", 0.1997, 0.1652, 0.7403], ["N", "2i", 0.33, 0.6233, 0.5881], ["N", "2i", 0.3564, 0.6144, 0.6672], ["N", "2i", 0.4439, 0.0386, 0.6358]], "relaxed_in": "r²SCAN+rVV10", "before_relaxation": {"source": "a measured one from the Crystallography Open Database", "space_group": "P-1", "cell": {"a": 5.36, "b": 7.859, "c": 16.357, "alpha": 87.47, "beta": 86.25, "gamma": 85.62}, "sites": [["C", "2i", 0.0134, 0.2455, 0.3527], ["C", "2i", 0.0229, 0.7382, 0.4937], ["C", "2i", 0.1091, 0.2245, 0.6669], ["C", "2i", 0.1098, 0.6679, 0.3502], ["C", "2i", 0.1308, 0.709, 0.7962], ["C", "2i", 0.1352, 0.2641, 0.1661], ["C", "2i", 0.1402, 0.2641, 0.0728], ["C", "2i", 0.152, 0.7018, 0.7049], ["C", "2i", 0.1709, 0.6507, 0.4291], ["C", "2i", 0.1873, 0.1596, 0.5196], ["C", "2i", 0.255, 0.1407, 0.6024], ["C", "2i", 0.3379, 0.7564, 0.1049], ["C", "2i", 0.401, 0.2519, 0.9376], ["C", "2i", 0.4022, 0.2512, 0.0306], ["H", "2i", 0.0493, 0.1669, 0.0568], ["H", "2i", 0.049, 0.3704, 0.0526], ["H", "2i", 0.1772, 0.192, 0.3437], ["H", "2i", 0.2082, 0.6108, 0.3079], ["H", "2i", 0.2088, 0.6011, 0.8196], ["H", "2i", 0.2127, 0.1538, 0.1872], ["H", "2i", 0.228, 0.803, 0.8122], ["H", "2i", 0.2354, 0.3561, 0.1827], ["H", "2i", 0.244, 0.8623, 0.0874], ["H", "2i", 0.2503, 0.6582, 0.0903], ["H", "2i", 0.2835, 0.1041, 0.4763], ["H", "2i", 0.3055, 0.357, 0.9181], ["H", "2i", 0.3132, 0.1529, 0.9219], ["H", "2i", 0.3147, 0.5793, 0.4425], ["H", "2i", 0.3509, 0.7542, 0.1644], ["H", "2i", 0.4938, 0.1447, 0.0503], ["H", "2i", 0.4936, 0.3484, 0.0462], ["O", "2i", 0.4188, 0.0763, 0.7163], ["N", "2i", 0.1067, 0.7137, 0.5744], ["N", "2i", 0.2106, 0.1842, 0.737], ["N", "2i", 0.3388, 0.6384, 0.5862], ["N", "2i", 0.3656, 0.6314, 0.6651], ["N", "2i", 0.4459, 0.0494, 0.633]]}}, "values": {"formation_energy_eV_per_atom": -0.008, "energy_above_hull_meV_per_atom": 278, "cohesive_energy_eV_per_atom": 4.72, "band_gap_eV": 2.42, "gap_is_direct": false, "least_direct_gap_eV": 2.45, "density_g_per_cm3": 1.4, "volume_Å3_per_atom": 8.68, "magnetic_order": "none", "covalent_groups_of_non_metals_per_formula_unit": {"C14H17N5O": 1}, "dimensions_of_bonding": 0, "is_polar": false, "nearest_neighbours_Å": {"C–H": 1.08, "N–N": 1.3, "C–N": 1.32, "O–N": 1.37}, "neighbours": {"C1": "1 H at 1.08 Å, 1 N at 1.36 Å and 1 C at 1.37 Å (N–C–C 105°)", "C2, C3, C8 and C11": "2 C at 1.37 to 1.48 Å and 1 N at 1.32 to 1.41 Å", "C4, C9 and C10": "1 H at 1.08 Å and 2 C at 1.36 to 1.43 Å (C–C–C 116 to 122°)", "C5, C6, C7, C13 and C14": "2 H at 1.10 Å (105 to 106° apart) and 2 C at 1.48 to 1.52 Å (C–C–C 111 to 115°)", "C12": "3 H at 1.09 Å and 1 C at 1.52 Å", "H1, H2, H3, H4, H5, H6, H7, H8, H9, H10, H11, H12, H13, H14, H15, H16 and H17": "1 C at 1.08 to 1.10 Å", "O": "2 N at 1.37 Å (113° apart)", "N1": "1 N at 1.36 Å and 2 C at 1.36 and 1.41 Å", "N2 and N5": "1 C at 1.32 Å and 1 O at 1.37 Å (C–N–O 105°)", "N3": "2 N at 1.30 and 1.36 Å (107° apart)", "N4": "1 N at 1.30 Å and 1 C at 1.37 Å (N–N–C 110°)"}, "lowest_mixture_of_other_formulas": [{"formula": "NH3", "space_group": "P2_13", "share_of_atoms": 0.432, "formation_energy_eV_per_atom": -0.365, "structure_is_from": "the Materials Project"}, {"formula": "C", "share_of_atoms": 0.378}, {"formula": "NH3·H2O", "space_group": "Pbca", "share_of_atoms": 0.189, "formation_energy_eV_per_atom": -0.675}], "energy_above_that_mixture_meV_per_atom": 278}, "measured": ["Measured at 173 K: a = 5.360 Å, b = 7.859 Å, c = 16.357 Å, α = 87.47°, β = 86.25° and γ = 85.62° (Key et al., Acta Crystallographica E, 2012; COD 2236487). The relaxed volume is 6.2% smaller. In the measured cell, the relaxed fractional coordinates put every atom but H within 0.17 Å of its measured place, and every H within 0.23 Å. A measured place of H is often rough, above all where it was found with X-rays, which hardly see H and put it too near the atom that it is bonded to."], "notes_on_the_results": {"notes": ["DFT reaches this structure both by itself and after a learned potential has taken the relaxation's first steps. No distortion of lower symmetry was looked for, except any that an order of spins or orbitals brings, so the crystal may be unstable against one.", "Its volume ends 6% smaller than in the measured structure from which it began. The calculation leaves out thermal and zero-point expansion.", "The strongest bonds, judged by their lengths, form separate C₁₄H₁₇ON₅ groups, and the shortest contact between those is H–H at 2.25 Å. Between atoms other than H it is C–N at 3.15 Å.", "No moments survive from a start with parallel spins.", "The band gap is indirect, from a point near k = (0.12, −0.28, 0.2) to a point near k = (0.1, 0.22, 0.43). The least direct gap lies at a point near k = (0.02, −0.28, 0.44). Here k is in the reciprocal axes of the conventional cell."]}, "run_times": {"relaxation_and_ground_state": ["The learned potential PET-MAD, first guess at the structure, which DFT may not use (74 atoms): 70 s on 4 vCPUs (AMD EPYC).", "r²SCAN+rVV10 single point, 2 runs (74 atoms, spin-polarised): 13 s (12 k-points) and 17 s (18 k-points) on 16 vCPUs (AMD EPYC).", "r²SCAN+rVV10 relaxation, 5 runs (74 atoms): from 10 s (18 k-points, 2 steps) to 31 s (12 k-points, 14 steps) on 16 vCPUs (AMD EPYC), summing to 1.8 min.", "r²SCAN+rVV10 single point with band energies, 2 runs (74 atoms, 18 k-points): 16 s (bands at 52 k-points) and 23 s (bands at 68 k-points) on 16 vCPUs (AMD EPYC).", "Together these used 51 vCPU-minutes."]}}